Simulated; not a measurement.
{"formula": "RbK3S2", "space_group": "Pmc2_1", "property": "spin–orbit splittings at the band edges", "method": {"name": "r²SCAN with spin–orbit coupling", "program": "dft", "known_error": "In our tests on 11 semiconductors with no atom heavier than tellurium, r²SCAN's split-off energies were typically 5% under the measured ones (in Carrier and Wei, arXiv:cond-mat/0403409), while its gaps are usually too narrow, and its spin splittings have had only one test against measurement (Sakano et al., arXiv:1205.3005)."}, "notes": ["The bands, and so the gap, were made self-consistent with spin–orbit coupling, with no atom moved.", "The remaining notes are on the crystal's structure and ground state.", "The gap in r²SCAN+rVV10 is typically 20 to 30% too narrow, by our tests."], "structure": {"cell": {"a": 4.907, "b": 9.423, "c": 7.985}, "sites": [["Rb", "2a", 0, 0.0682, 0], ["K", "2a", 0, 0.3266, 0.3748], ["K", "2b", 0.5, 0.1762, 0.6745], ["K", "2b", 0.5, 0.4254, 0.0461], ["S", "2a", 0, 0.3618, 0.7674], ["S", "2b", 0.5, 0.1432, 0.2804]], "relaxed_in": "r²SCAN+rVV10", "starting_structure": "a calculated one from the Alexandria database"}, "values": {"r²SCAN_gap_without_the_coupling_eV": 2.97, "r²SCAN_gap_with_the_coupling_eV": 2.96, "valence_top_at": "Γ", "conduction_bottom_at": "Γ", "valence_spin_splitting_meV": 0, "valence_spin_splitting_coefficient_α_eV_Å": "under 0.05", "conduction_spin_splitting_meV": 0, "conduction_spin_splitting_coefficient_α_eV_Å": "under 0.05"}, "ground_state": {"method": "r²SCAN+rVV10", "program": "dft", "energy_above_hull_meV_per_atom": 6, "magnetic_order": "none"}, "notes_on_the_results": {"notes": ["Without the coupling, neither edge is a threefold level that lies clear of the other bands, so no split-off energy is given.", "Spins at the valence edge: the band's two branches lie within 1 meV of each other. Near Γ they have no splitting that is linear in k, or one with a coefficient under 0.05 eV Å. The fit gives about 0.015, which is too small to be resolved here.", "Spins at the conduction edge: the band's two branches lie within 1 meV of each other. Near Γ they have no splitting that is linear in k, or one with a coefficient under 0.05 eV Å."]}, "run_times": {"this_property": ["r²SCAN single point, 2 runs (12 atoms): 11 s (45 k-points) and 19 s (108 k-points) on 4 vCPUs (Intel Xeon).", "r²SCAN single point with band energies (12 atoms, 45 k-points, bands at 54 k-points): 11 s on 16 vCPUs (Intel Xeon).", "r²SCAN single point with band energies (12 atoms, 45 k-points, bands at 4 k-points): 15 s on 4 vCPUs (Intel Xeon).", "r²SCAN+SOC single point with band energies (12 atoms, 45 k-points, with a search for the band edges over many further k-points): 76 s on 16 vCPUs (Intel Xeon).", "Together these used 26 vCPU-minutes."]}}